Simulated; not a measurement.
{"formula": "Ba2GaIrO6", "space_group": "Fm-3m", "property": "magnetic ground state among collinear orders", "method": {"name": "r²SCAN", "program": "The DFT code, and the DFT code for spin–orbit coupling, in r²SCAN's locally collinear form", "known_error": "On oxides and halides that come out as metals without a U in our tests, it told rightly whether a magnet has a net moment or is an antiferromagnet in 25 of 44, and gave moments to 32 of 38 that have no magnetic order. Its competing phases and elements may have used any of our builds. Put on one zero, their energies agreed within 0.13 meV per atom in nine of ten, but about one magnetic run in fifty ended in another state."}, "notes": ["The moments are spins alone, and a site's is that within a sphere whose radius is about 0.4 of its atom's shortest bond. That holds only a third to three quarters of a 4d or 5d ion's spin.", "The values with spin–orbit coupling rest on a further run, with no atom moved and the spins started along c. All the others leave it out.", "Without a U, r²SCAN can turn an insulating oxide or halide with moments into a metal.", "The magnetic orders were compared without spin–orbit coupling, which is strong on Ir, and can change which is lowest.", "r²SCAN can give a metal moments that are too large, or that the real one lacks, and can choose the wrong order."], "caution": "Some of these results are doubtful; see the notes after them.", "structure": {"cell": {"a": 7.992}, "sites": [["Ba", "8c", 0.25, 0.25, 0.25], ["Ga", "4a", 0, 0, 0], ["Ir", "4b", 0.5, 0.5, 0.5], ["O", "24e", 0.2509, 0, 0]], "relaxed_in": "r²SCAN", "starting_structure": "a calculated one from the Alexandria database"}, "values": {"magnetic_order": "ferromagnetic", "kind_of_order_is_decided_in_this_method": true, "net_moment_μB_per_formula_unit": 2.0, "magnetisation_T": 0.18, "site_moments_μB": {"Ir": 0.79, "O": 0.14}, "spin_polarisation_at_fermi_level_percent": -100, "whole_band_gap_of_the_insulating_spin_eV": 1.0, "with_spin_orbit": {"sizes_of_spin_moments_μB": {"Ir": 0.63}, "net_spin_moment_μB_per_formula_unit": 1.57}, "without_it_on_the_same_k_points": {"sizes_of_spin_moments_μB": {"Ir": 0.79}, "net_spin_moment_μB_per_formula_unit": 2.0}, "list_of_orders": [{"order": "parallel spins", "energy_meV_per_magnetic_atom": 0}, {"order": "spins opposed in 1/4 of the Ir–Ir pairs at 5.65 Å", "energy_meV_per_magnetic_atom": 9.5}, {"order": "spins opposed in half of the Ir–Ir pairs at 5.65 Å", "energy_meV_per_magnetic_atom": 12.3}, {"order": "spins opposed in 2/3 of the Ir–Ir pairs at 5.65 Å", "energy_meV_per_magnetic_atom": 56}]}, "ground_state": {"method": "r²SCAN", "program": "The DFT code, and the DFT code for spin–orbit coupling, in r²SCAN's locally collinear form", "energy_above_hull_meV_per_atom": 49}, "notes_on_the_results": {"notes": ["By their coarse meshes of k-points, the list's energies can be several meV off.", "The polarisation is averaged over about 0.1 eV, and is negative since it favours the minority spin.", "This is the lowest state found from nine collinear starts. The list's distances and energies, per Ir, are from rougher runs with fewer k-points, on the structure relaxed from parallel spins. With the two compared states relaxed and with the full k-points, the best other state of short period (spins opposed in half of the pairs at 5.65 Å) lies 14.0 meV per Ir higher. An order that turns over less often, as with two layers up and two down, or unevenly, as with one spin in four, lies closer to parallel spins, at +9.6 meV per Ir with the full k-points, but isn't counted as the best other state. The list leaves out the state without moments, which lies at +209.", "The Ir ions lie on a symmetry axis and, by a rough count from the net moment, may have their d level partly filled. Uniform strains that split it led to no clearly lower state, but no run started from a Jahn–Teller distortion that alternates from ion to ion. So r²SCAN could have missed a gap that needs such a distortion, or an order of the orbitals or charges.", "It is a half-metal, with its gap in the majority spin.", "Spin–orbit coupling takes the ground state's density of states at the Fermi level from 0.36 to 0.23 per eV per atom.", "By the formula's charges, its Ir has four 5d electrons, and in an octahedron spin–orbit coupling usually leaves such an ion with no moment (J = 0). So the real crystal may well have no moments on Ir, and no order of them. In our tests K₂OsBr₆ and Ba₂YIrO₆ kept their moments even with the coupling, though both are really non-magnetic (Warzanowski et al., doi:10.1103/PhysRevB.108.125120, 2023; and Hammerath et al., arXiv:1707.06027, 2017).", "The run with the coupling was started afresh, and also from larger moments. The starts ended within 0.1 meV per atom of each other, and the first is given.", "With spin–orbit coupling, Ir's spin density can point many ways within each atom, and r²SCAN has no unique form for that. The run with it takes the locally collinear form, which follows the spin's direction at each point. The gap and Ir's spin can depend strongly on that choice, and on the code. The projected form, which is the DFT code's default and takes only the spin along one axis, tends to give narrower gaps, and the multicollinear form wider ones. None is known to be the most accurate.", "The integral of the spin density's size, whatever its direction, is 1.67 μB per formula unit with the coupling and 2.10 without it."]}}